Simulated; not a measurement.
{"material": "amorphous Zn₇₃Mg₂₀In₇ oxide", "family": "amorphous oxide semiconductors", "design": {"base": "Zn", "second": "In", "second_percent": 7, "third": "Mg", "third_percent": 20, "fourth": null, "fourth_percent": 0}, "nominal_atomic_percent": {"In": 3.44, "Mg": 9.83, "O": 50.86, "Zn": 35.87}, "method": "One cell of this glass, which learned potentials quenched from the melt and DFT then relaxed. One cell's values scatter about the glass's. Springs kept the hot anions from pairing. So fast a quench leaves more disorder than a real glass has, and the composition may really crystallise or unmix. VASP then calculated the cells in r²SCAN+rVV10 at one k-point, without spin. A cell counts as relaxed if no force is over 0.15 eV/Å. A learned potential proposes how the ions follow a strain or a field, and directions in which it slides are pinned. That can leave one cell's modulus a fifth too high. The moduli are Voigt's averages, an upper bound. Neighbours are counted within 1.32 times the cation's usual distance to its three nearest anions, and their means are over the cations. The mean bond length averages each kind of bond's median. The formation energy is from the elements' crystals and molecules, whose runs had their own cutoff and k-meshes, with no correction. The electrons' responses are plain r²SCAN's. The spectrum is of independent electrons on a finer mesh, with the empty bands raised by HSE06's shift. Tauc's line is fitted where α is 30,000 to 200,000 per cm, and no gap is given where it ends well below the cells' lowest transitions. The index is at 633 nm, from ε∞ in a finite field, with that spectrum's dispersion.", "check_against_measurements": {"summary": "Against measurements on dense films and bulk glasses of oxides and oxynitrides, this method's mean error, and its root-mean-square error in a change, were: density 1% low and 5% (45 cases); Young's modulus 18% low and 21% (29 cases); index 1% high and 3% (34 cases); dielectric constant κ 3% low and 37% (76 cases); Tauc gap 13% low and 23% (31 cases, and 1 with no value). Over amorphous materials of all sorts, they were 1% high and 2% for 50 bond lengths, and 1% high and 13% for 53 coordination numbers. No formation energy or thermal conductivity was compared.", "properties": {"density": {"bar": "met", "least_change_taken_as_resolved": "12%"}, "Young's modulus": {"bar": "missed, with an error in a change of 21% (23% among films), against a bar of 11% and 64% for predicting no change", "least_change_taken_as_resolved": "26%"}, "refractive index": {"bar": "missed, with an error in a change of 4.1% among films, against a bar of 3.5% and 19% for predicting no change", "least_change_taken_as_resolved": "7%"}, "dielectric constant κ": {"bar": "missed, with an error in a change of 37% (45% among films), against a bar of 15% and 90% for predicting no change", "least_change_taken_as_resolved": "57%"}, "mean bond length": {"bar": "missed, with an error in a change of 2.7% among films, against a bar of 2% and 22% for predicting no change", "least_change_taken_as_resolved": "4%"}, "mean coordination number": {"bar": "missed, with an error in a change of 13% (15% among films), against a bar of 10% and 69% for predicting no change", "least_change_taken_as_resolved": "17%"}}}, "atoms_in_the_cell": {"In": 4, "Mg": 10, "O": 52, "Zn": 36}, "density_g_per_cm3": 5.19, "youngs_modulus_gpa": 98.573, "mean_coordination": 4.26, "mean_bond_length_angstrom": 2.005, "formation_energy_ev_per_atom": -1.793, "bulk_modulus_gpa": 100.823, "shear_modulus_gpa": 36.862, "failures": [], "structure_from_the_learned_potential": {"cubic_cell_side_angstrom": 10.779, "positions_angstrom": {"In": [[10.206, 1.9, 4.923], [6.619, 9.307, 8.136], [4.988, 4.656, 10.176], [6.112, 1.471, 10.215]], "Mg": [[5.041, 3.501, 2.175], [3.118, 9.365, 2.966], [4.443, 7.0, 8.341], [3.557, 10.669, 8.178], [4.364, 4.685, 5.779], [7.711, 1.563, 2.589], [1.236, 10.072, 10.775], [6.705, 4.163, 7.739], [9.817, 4.256, 3.038], [1.915, 5.372, 8.986]], "O": [[2.803, 5.591, 5.085], [3.037, 0.81, 3.304], [7.926, 5.596, 7.169], [1.929, 8.592, 4.449], [0.641, 2.998, 3.444], [2.488, 6.96, 7.682], [2.83, 7.507, 2.144], [7.899, 1.864, 0.684], [8.649, 2.789, 3.799], [1.273, 5.216, 0.176], [6.18, 6.601, 9.458], [10.306, 1.789, 8.87], [4.609, 2.616, 0.455], [10.642, 3.789, 5.992], [5.687, 10.637, 0.91], [6.966, 2.646, 6.559], [10.637, 5.211, 8.524], [10.031, 10.249, 0.359], [10.01, 8.065, 2.581], [5.995, 2.251, 3.336], [9.246, 0.432, 6.11], [4.635, 9.154, 8.999], [1.575, 2.045, 0.903], [6.037, 5.168, 4.806], [7.909, 10.473, 3.111], [8.847, 6.882, 10.614], [4.796, 4.761, 7.772], [0.965, 8.189, 10.211], [6.192, 4.911, 1.335], [3.573, 6.117, 9.987], [5.547, 7.823, 6.79], [6.529, 10.51, 6.364], [0.019, 0.119, 3.581], [1.128, 1.118, 5.984], [9.35, 4.552, 1.145], [3.773, 10.665, 6.25], [4.741, 1.435, 8.527], [8.148, 8.21, 5.422], [0.681, 5.558, 3.134], [10.627, 6.936, 5.849], [8.535, 5.714, 3.516], [2.056, 3.407, 8.605], [7.522, 0.364, 9.024], [4.022, 2.752, 5.906], [6.849, 7.58, 2.101], [4.992, 9.576, 3.689], [2.864, 10.117, 1.063], [1.863, 0.154, 9.114], [3.344, 4.205, 2.52], [8.56, 8.488, 8.451], [6.73, 3.584, 9.605], [0.465, 9.372, 7.089]], "Zn": [[1.855, 7.15, 5.846], [7.961, 10.13, 5.023], [2.871, 1.368, 5.238], [6.578, 6.922, 0.428], [1.404, 8.329, 8.378], [5.36, 1.358, 6.561], [1.459, 2.006, 9.792], [3.107, 5.92, 3.175], [0.998, 7.464, 3.064], [9.649, 9.946, 2.321], [4.985, 0.705, 3.508], [9.107, 0.944, 10.221], [6.881, 6.712, 5.893], [9.425, 7.215, 4.319], [4.955, 9.272, 5.619], [7.987, 1.179, 7.316], [3.758, 3.021, 7.878], [2.214, 6.904, 0.427], [8.041, 6.592, 8.811], [6.641, 5.895, 3.1], [7.765, 3.823, 0.476], [6.446, 9.432, 2.31], [10.218, 5.27, 10.39], [0.948, 10.052, 5.195], [0.195, 3.346, 7.85], [9.818, 5.43, 6.726], [4.363, 9.579, 0.024], [7.05, 3.384, 4.748], [0.353, 0.437, 7.692], [3.397, 1.274, 1.182], [1.606, 4.04, 1.68], [9.02, 6.566, 1.76], [9.708, 8.559, 10.187], [1.272, 4.435, 4.694], [9.588, 8.437, 6.779], [1.186, 1.313, 2.657]]}}, "structure_relaxed_by_dft": {"cubic_cell_side_angstrom": 10.755, "positions_angstrom": {"In": [[10.183, 1.889, 4.911], [6.595, 9.276, 8.119], [4.985, 4.657, 10.159], [6.091, 1.467, 10.196]], "Mg": [[5.019, 3.497, 2.173], [3.121, 9.356, 2.959], [4.433, 6.986, 8.316], [3.537, 10.645, 8.167], [4.356, 4.674, 5.767], [7.691, 1.574, 2.588], [1.226, 10.037, 10.75], [6.692, 4.154, 7.724], [9.797, 4.247, 3.044], [1.908, 5.365, 8.962]], "O": [[2.799, 5.578, 5.083], [3.038, 0.802, 3.292], [7.91, 5.572, 7.143], [1.946, 8.577, 4.437], [0.637, 2.993, 3.426], [2.481, 6.934, 7.672], [2.848, 7.502, 2.139], [7.868, 1.857, 0.69], [8.633, 2.782, 3.796], [1.284, 5.193, 0.168], [6.172, 6.605, 9.413], [10.262, 1.797, 8.846], [4.591, 2.619, 0.452], [10.615, 3.783, 5.961], [5.652, 10.606, 0.903], [6.961, 2.641, 6.551], [10.611, 5.219, 8.497], [10.013, 10.23, 0.364], [9.991, 8.045, 2.567], [5.98, 2.258, 3.329], [9.233, 0.426, 6.109], [4.611, 9.126, 8.97], [1.575, 2.036, 0.899], [6.014, 5.161, 4.792], [7.885, 10.466, 3.103], [8.811, 6.858, 10.599], [4.785, 4.75, 7.754], [0.95, 8.16, 10.194], [6.176, 4.897, 1.33], [3.568, 6.108, 9.959], [5.53, 7.796, 6.775], [6.504, 10.487, 6.348], [0.019, 0.114, 3.587], [1.127, 1.136, 5.978], [9.347, 4.524, 1.148], [3.737, 10.627, 6.24], [4.726, 1.425, 8.51], [8.126, 8.2, 5.406], [0.673, 5.56, 3.123], [10.609, 6.94, 5.832], [8.514, 5.692, 3.521], [2.039, 3.403, 8.576], [7.492, 0.346, 9.016], [4.036, 2.74, 5.889], [6.848, 7.565, 2.091], [4.984, 9.55, 3.682], [2.844, 10.085, 1.064], [1.843, 0.149, 9.096], [3.324, 4.186, 2.54], [8.539, 8.468, 8.438], [6.72, 3.578, 9.58], [0.464, 9.359, 7.073]], "Zn": [[1.86, 7.143, 5.839], [7.934, 10.118, 5.009], [2.865, 1.373, 5.219], [6.598, 6.919, 0.404], [1.402, 8.314, 8.359], [5.356, 1.349, 6.541], [1.444, 2.003, 9.768], [3.103, 5.916, 3.168], [1.006, 7.463, 3.052], [9.622, 9.924, 2.319], [4.986, 0.706, 3.53], [9.078, 0.945, 10.206], [6.869, 6.699, 5.867], [9.407, 7.204, 4.307], [4.921, 9.233, 5.609], [7.971, 1.17, 7.318], [3.745, 3.011, 7.864], [2.222, 6.886, 0.431], [8.042, 6.559, 8.782], [6.619, 5.877, 3.082], [7.756, 3.818, 0.469], [6.432, 9.411, 2.304], [10.205, 5.257, 10.366], [0.972, 10.032, 5.197], [0.184, 3.349, 7.823], [9.793, 5.426, 6.683], [4.34, 9.517, 0.028], [7.039, 3.384, 4.743], [0.335, 0.442, 7.674], [3.403, 1.252, 1.167], [1.596, 4.015, 1.673], [9.015, 6.532, 1.763], [9.674, 8.541, 10.167], [1.285, 4.421, 4.668], [9.561, 8.436, 6.764], [1.187, 1.301, 2.646]]}}, "run_times": ["melt and quench on the learned potential PET-MAD-S 1.6 (with VASP's single points, to correct its pressure), 6 runs (97 to 102 atoms): 2,483 to 15,496 s each on 16 vCPUs (AMD EPYC, Intel Xeon).", "r²SCAN+rVV10 relaxation in VASP, 6 runs (97 to 102 atoms): 838 to 2,672 s each on 16 vCPUs (AMD EPYC).", "r²SCAN response to a field in VASP, 4 runs (98 to 102 atoms): 2,531 to 3,215 s each on 16 vCPUs (AMD EPYC, Intel Xeon).", "r²SCAN+rVV10 force constants in VASP, 4 runs (98 to 102 atoms): 1,481 to 2,313 s each on 16 vCPUs (AMD EPYC, Intel Xeon).", "r²SCAN+rVV10 elastic constants in VASP, 6 runs (97 to 102 atoms): 1,919 to 3,424 s each on 16 vCPUs (AMD EPYC, Intel Xeon).", "HSE06 levels in VASP, 4 runs (98 to 102 atoms): 246 to 360 s each on 16 vCPUs (AMD EPYC, Intel Xeon).", "r²SCAN optical spectrum in VASP, 4 runs (98 to 102 atoms): 1,849 to 2,213 s each on 16 vCPUs (AMD EPYC, Intel Xeon)."]}